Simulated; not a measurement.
{"formula": "TlNiRuCl6", "space_group": "P312", "property": "magnetic ground state among collinear orders", "method": {"name": "r²SCAN+U+rVV10 (U = 2.4 eV on Ni)", "program": "dft", "known_error": "On oxides and halides with a U in our tests, it told rightly whether a magnet has a net moment or is an antiferromagnet in 158 of 184, missed measured ordered moments by 0.3 μB on average, and gave an order to 10 of 11 that really have none. Its competing phases and elements may have used any of our builds. Put on one zero, their energies agreed within 0.13 meV per atom in nine of ten, but about one magnetic run in fifty ended in another state."}, "notes": ["The moments are spins alone, and a site's is that within a sphere whose radius is about 0.4 of its atom's shortest bond. That holds only a third to three quarters of a 4d or 5d ion's spin.", "The values with spin–orbit coupling rest on a further run, with no atom moved and the spins started along c. All the others leave it out.", "The magnetic orders were compared without spin–orbit coupling, which is strong on Ru, and can change which is lowest."], "caution": "Some of these results are doubtful; see the notes after them.", "values": {"magnetic_order": "antiferromagnetic", "kind_of_order_is_decided_in_this_method": true, "net_moment_μB_per_formula_unit": 0.0, "site_moments_μB": {"Ni": [1.67, -1.67], "Ru": [0.7, -0.7], "Cl": [0.08, -0.08, 0.03, -0.03]}, "with_spin_orbit": {"sizes_of_spin_moments_μB": {"Ni": 1.66, "Ru": 0.69}}, "without_it_on_the_same_k_points": {"sizes_of_spin_moments_μB": {"Ni": 1.67, "Ru": 0.7}}, "list_of_orders_from_another_structure_or_filling": [{"order": "spins opposed in 2/3 of the Ni–Ru pairs at 3.56 Å and none of the Ni–Ni pairs at 7.01 Å", "energy_meV_per_magnetic_atom": -55}, {"order": "spins opposed in 2/3 of the Ni–Ru pairs at 3.56 Å and all of the Ni–Ni pairs at 7.01 Å", "energy_meV_per_magnetic_atom": -55}, {"order": "the ground state's order (spins opposed in 1/3 of the Ni–Ru pairs at 3.56 Å and none of the Ni–Ni pairs at 7.01 Å)", "energy_meV_per_magnetic_atom": -55}, {"order": "Ni opposed to Ru (spins opposed in all of the Ni–Ru pairs at 3.56 Å and none of the Ni–Ni pairs at 7.01 Å)", "energy_meV_per_magnetic_atom": -9.2}, {"order": "parallel spins", "energy_meV_per_magnetic_atom": 0}]}, "structure": {"cell": {"a": 6.16, "c": 7.06}, "sites": [["Tl", "1a", 0, 0, 0], ["Ni", "1d", "1/3", "2/3", 0.5], ["Ru", "1f", "2/3", "1/3", 0.5], ["Cl", "6l", 0.3678, 0.0049, 0.6916]], "relaxed_in": "r²SCAN+U+rVV10 (U = 2.4 eV on Ni)", "starting_structure": "a calculated one from the Alexandria database"}, "ground_state": {"method": "r²SCAN+U+rVV10", "program": "dft", "energy_above_hull_meV_per_atom": 56}, "notes_on_the_results": {"notes": ["By their coarse meshes of k-points, the list's energies can be several meV off.", "Spins are opposed in 1/3 of the Ni–Ru pairs at 3.56 Å. The spins form (100) layers 1.8 to 3.6 Å apart, two up and two down.", "This is the lowest state found from 14 collinear starts. The list's distances and energies, per Ni or Ru atom, are from rougher runs with fewer k-points, on the structure to which parallel spins first relaxed. With the two compared states relaxed and with the full k-points, this state lies 5.7 meV per Ni or Ru atom below parallel spins. The order that is lowest in the list has no final run to set against this one, so the pattern of the opposed spins is in doubt. The list leaves out further states, from −55 up. In the list, the states at −9.2 and 0 are metals.", "Parallel spins gain 56 meV per Ni or Ru atom on leaving the crystal's symmetry, under which the electrons share a degenerate level's orbitals equally. That comes from filling some of those orbitals rather than others, together with the distortion, and mostly from the filling if the atoms hardly move. The comparison of the orders allows for it.", "In its magnetic order, a distortion strains the crystal by up to 0.6% and shifts atoms by up to 0.03 Å, which is averaged out in the structure that is given. Before that averaging, Ru has 6 Cl (2 at 2.33 and 4 at 2.38 Å).", "The list is from before parallel spins gained 56 meV per Ni or Ru atom, so its differences hold much of that gain, and aren't couplings of the spins.", "The crystal has moments on Ru, which has no U, and in our tests on such compounds the gap in r²SCAN+U+rVV10 was typically a third of HSE06's."]}}